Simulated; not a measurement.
{"reaction": "NbO(NH2)3 → NbO(NH2)2 + NH2", "what": "Loss of NH2 from triamidooxoniobium as a radical, in the gas", "ligands": {"NH2": "amido"}, "about": "Each species is calculated as one uncharged molecule in vacuum, in its lowest form found, whatever its form in a real solid, liquid or vapour. Molecules are chosen to fill series, and some have never been made.", "series": ["Loss of NH2 from MO(NH2)3 as a radical, in the gas", "Loss of X from Nb(O)X3 as a radical, in the gas"], "method": {"program": "The DFT code, in Gaussian basis sets, with all electrons and scalar relativity (X2C).", "structures": "Shapes, conformers and spins were searched with the learned potential OrbMol-v2. The lowest few of each spin were then relaxed in PBE0-D3(BJ), which also gave the harmonic vibrations. That used x2c-TZVPPall on C and H, and the energies' basis on other atoms.", "energies": "Single points on those structures, each with a search for lower electronic states, in x2c-TZVPPall (quadruple zeta from K on) with added diffuse functions, and with no counterpoise correction. Open shells are unrestricted, and so is a singlet where that lowers it. Each species has the spin that is lowest in ωB97M-V, which is the main method. ωB97M(2) is a double hybrid. Its second-order term can fail badly for a partly filled d shell, above all in the first row.", "CCSD(T)": "On restricted Hartree–Fock orbitals, in x2c-TZVPPall, plus MP2's change on going to x2c-QZVPPall with added diffuse functions. Hf to Hg instead have cc-pwCVTZ-PP and cc-pwCVQZ-PP, with core potentials. The valence is correlated, with any shells just under it, and the rest is frozen. It isn't extrapolated to a complete basis.", "thermal_terms": "An ideal gas at 1 bar, of rigid rotors with PBE0-D3(BJ)'s unscaled harmonic vibrations. The entropy of modes under about 100 cm⁻¹ is damped by Grimme's formula. Only one conformer counts, so entropies and free energies of floppy molecules are rough. All the methods share these terms, and the spin–orbit shift.", "charges_and_bond_orders": "Intrinsic charges and spin populations come from the DFT code's own form of intrinsic atomic orbitals, and bond orders are Wiberg–Mayer indices in similar orbitals.", "spin_orbit_coupling": "Its shift is that of self-consistent two-component PBE0, in a triple-zeta basis with spin–orbit core potentials on heavy atoms. A light degenerate radical has its first-order lowering instead, and a free F, Cl or Br atom has its hydride's shift plus that lowering (an atom's from the DFT code's built-in PBE atom)."}, "check_against_measurements": "This reaction counts as unchecked, as the check had too few cases like it. On 30 measured transition metals' bond enthalpies (nearly all to F, Cl or methyl, and none of them to Zr or Hf), ωB97M-V is off by a mean of 18 kJ/mol (4.8%), and passes the marks that were set beforehand.", "check_of_the_search": "Of 139 random reactions that were searched again, with 2.5 times the effort and other random starts, 0 of 263 species and 2 of 32 saddles came out over 4 kJ/mol lower. The largest fall in a barrier was 41 kJ/mol (13%). The reaction enthalpies moved by a mean of 0.1 kJ/mol (0.04%). That leaves out 1 whose repeat hadn't ended.", "products_less_reactants": {"enthalpy_at_298_K_kJ_per_mol": {"ωB97M-V": 391.5, "PBE0-D3(BJ)": 384.6, "r²SCAN-D4": 381.1, "ωB97M(2)": 394.3, "CCSD(T)": 388.3}, "agreement": "The 5 values agree on its sign. They span 13 kJ/mol, or 3% of ωB97M-V's.", "its_parts_kJ_per_mol": {"ωB97M-V electronic energy": 402.6, "spin–orbit shift": -0.1, "PBE0-D3(BJ) zero-point energy": -13.9, "heating to 298 K": 2.9}, "PBE0-D3(BJ)_entropy_at_298_K_J_per_mol_K": 156, "ωB97M-V_Gibbs_energy_at_1_bar_kJ_per_mol": {"298 K": 345, "500 K": 314, "700 K": 284}, "D3(BJ)_dispersion's_part_of_PBE0's_value_kJ_per_mol": 6.7}, "the_broken_bond_in_PBE0-D3(BJ)": {"ligand": "NH2", "distances_Å": {"Nb–N": 1.987}, "bond_order": 0.98, "relaxed_force_constant_N_per_m": 335, "ligand's_intrinsic_charge_e": -0.34, "ligand's_Bader_charge_e": -0.54, "electronic_energy_to_part_the_unrelaxed_fragments_kJ_per_mol": 427, "their_relaxation_afterwards_kJ_per_mol": {"the rest": -29, "the ligand": -3}}, "ceilings_on_the_rate": {"method": "A rough ceiling, as no path was searched: the equilibrium constant, times the rate at which the two products would rejoin if every collision of hard spheres 5 Å across did so, and at most kT/h. A barrier to rejoining, a change of spin or the need to line up makes the real rate lower, perhaps by powers of ten. It's the forward rate alone, in the high-pressure limit, so a small molecule at a reactor's pressure can be far slower, and a surface far faster. The rates aren't checked against measurements, and an error of 10 kJ/mol changes one 8-fold at 300 °C. The methods share their entropies, whose error can be tenfold too, and isn't in the spread.", "200 °C": {"log10_of_the_rate_per_s": {"ωB97M-V": -25.1, "PBE0-D3(BJ)": -24.3, "r²SCAN-D4": -23.9, "ωB97M(2)": -25.4, "CCSD(T)": -24.7}, "spread_across_methods_in_powers_of_ten": 1.5, "in_ωB97M-V": {"set_by": "the products' parting", "ΔH_kJ_per_mol": 390, "log10_of_the_prefactor_of_exp(−ΔH/RT)_per_s": 17.9}}, "300 °C": {"log10_of_the_rate_per_s": {"ωB97M-V": -17.6, "PBE0-D3(BJ)": -17.0, "r²SCAN-D4": -16.7, "ωB97M(2)": -17.9, "CCSD(T)": -17.3}, "spread_across_methods_in_powers_of_ten": 1.2, "in_ωB97M-V": {"set_by": "the products' parting", "ΔH_kJ_per_mol": 388, "log10_of_the_prefactor_of_exp(−ΔH/RT)_per_s": 17.8}}, "400 °C": {"log10_of_the_rate_per_s": {"ωB97M-V": -12.4, "PBE0-D3(BJ)": -11.9, "r²SCAN-D4": -11.6, "ωB97M(2)": -12.6, "CCSD(T)": -12.1}, "spread_across_methods_in_powers_of_ten": 1.0, "in_ωB97M-V": {"set_by": "the products' parting", "ΔH_kJ_per_mol": 387, "log10_of_the_prefactor_of_exp(−ΔH/RT)_per_s": 17.6}}}, "species": [{"species": "NbO(NH2)3", "name": "triamidooxoniobium", "formula": "H6N3NbO", "spin": "singlet", "starts_relaxed": {"by the learned potential": 32, "by DFT, until clearly higher": 1}, "in_PBE0-D3(BJ)": {"bonds_to_the_centre": [{"ligand": "O", "count": 1, "distances_Å": {"Nb–O": 1.689}, "bond_order": 2.03, "relaxed_force_constant_N_per_m": 818, "ligand's_intrinsic_charge_e": -0.57}, {"ligand": "NH2", "count": 3, "distances_Å": {"Nb–N": 1.987}, "bond_order": 0.98, "relaxed_force_constant_N_per_m": 335, "ligand's_intrinsic_charge_e": -0.34}], "angles_degrees": {"N–Nb–N": [110], "N–Nb–O": [108, 109]}, "centre's_charge_e": {"intrinsic": 1.59, "Bader": 2.57}, "dipole_moment_D": 3.43, "highest_filled_level_eV": -6.84, "orbital_gap_eV": 6.29, "zero_point_energy_kJ_per_mol": 203.7, "entropy_at_298_K_J_per_mol_K": 370, "strongest_harmonic_infrared_bands_[cm⁻¹,km/mol]": [[430, 482], [667, 435], [1030, 204], [1540, 110], [3580, 148]], "atoms_Å": "Nb 0.000 0.000 0.000; O 0.718 0.801 -1.303; N -0.472 1.343 1.386; H -0.293 2.332 1.298; H -0.912 1.159 2.276; N 1.295 -1.319 0.730; H 1.145 -1.942 1.510; H 2.220 -1.467 0.355; N -1.634 -0.925 -0.652; H -2.270 -1.482 -0.101; H -1.954 -0.893 -1.608"}}, {"species": "NbO(NH2)2", "name": "diamidooxoniobium", "formula": "H4N2NbO", "spin": "doublet", "⟨S²⟩_in_ωB97M-V": 0.754, "starts_relaxed": {"by the learned potential": 32, "by DFT, until clearly higher": 5}, "in_PBE0-D3(BJ)": {"bonds_to_the_centre": [{"ligand": "O", "count": 1, "distances_Å": {"Nb–O": 1.692}, "bond_order": 2.03, "relaxed_force_constant_N_per_m": 805, "ligand's_intrinsic_charge_e": -0.59}, {"ligand": "NH2", "count": 2, "distances_Å": {"Nb–N": 1.986}, "bond_order": 1.05, "relaxed_force_constant_N_per_m": 334, "ligand's_intrinsic_charge_e": -0.34}], "angles_degrees": {"N–Nb–N": [128], "N–Nb–O": [116]}, "centre's_charge_e": {"intrinsic": 1.26, "Bader": 2.08}, "centre's_intrinsic_spin_population": 1.09, "dipole_moment_D": 3.74, "highest_filled_level_eV": -5.42, "orbital_gap_eV": 3.65, "zero_point_energy_kJ_per_mol": 139.4, "entropy_at_298_K_J_per_mol_K": 332, "strongest_harmonic_infrared_bands_[cm⁻¹,km/mol]": [[556, 202], [686, 181], [1016, 234], [1545, 81], [3560, 96]], "atoms_Å": "Nb 0.000 0.000 0.000; O -0.317 -1.429 -0.849; N 1.720 0.897 -0.421; H 2.087 1.751 -0.024; H 2.386 0.547 -1.097; N -1.394 0.567 1.295; H -1.390 1.382 1.893; H -2.250 0.054 1.459"}}, {"species": "NH2", "name": "aminyl radical", "formula": "H2N", "smiles": "[NH2]", "spin": "doublet", "⟨S²⟩_in_ωB97M-V": 0.753}], "run_times": ["search over shapes, conformers and spins, with the learned potential OrbMol-v2, 3 runs (3 to 11 atoms): 13 to 74 s each on 4 vCPUs (AMD EPYC).", "PBE0-D3(BJ) relaxations and vibrations, in the DFT code, 3 runs (3 to 11 atoms): 11 to 817 s each on 4 vCPUs (AMD EPYC).", "single points in four functionals, with PBE0's charges and bond orders, in the DFT code, 3 runs (3 to 11 atoms): 13 to 105 s each on 4 vCPUs (AMD EPYC).", "PBE0 single points without and with spin–orbit coupling, in the DFT code, 3 runs (3 to 11 atoms): 6 to 45 s each on 4 vCPUs (AMD EPYC).", "CCSD(T) in a triple-zeta basis, and MP2 in a quadruple-zeta one, in the DFT code (11 atoms): 35 s on 16 vCPUs (AMD EPYC).", "CCSD(T) in a triple-zeta basis, and MP2 in a quadruple-zeta one, in the DFT code (8 atoms): 170 s on 8 vCPUs (AMD EPYC).", "CCSD(T) in a triple-zeta basis, and MP2 in a quadruple-zeta one, in the DFT code (3 atoms): 6 s on 4 vCPUs (AMD EPYC).", "PBE0-D3(BJ) single points of the two unrelaxed fragments, in the DFT code (8 atoms): 9 s on 4 vCPUs (AMD EPYC)."]}